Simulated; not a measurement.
{"formula": "AgGeSeS2", "space_group": "C2/m", "property": "surface energy and work function", "of": {"face": "(0 0 1)", "termination": "S, with Ge at 1.24 Å beneath it as cut"}, "method": {"name": "r²SCAN+rVV10 on a slab", "program": "dft", "known_error": "In our r²SCAN tests on four faces of Fe and Ni, work functions were 0.25 to 1.0 eV too low, and Fe's mean surface energy matched measurement; other magnets' are untested."}, "notes": ["The slab was started in the crystal's magnetic order, and no other was tried at the face.", "The surface stress is rough: in our test on one face of a metal, it went from 0.8 to 1.9 N/m with the mesh and the thickness.", "Layers, chains or molecules can stay where the learned potential left them, with forces under the limit, so the outer atoms' moves are unsure.", "The cut breaks no bond between nearest neighbours.", "The slab is bare and stoichiometric. A learned potential (PET-OMat) chose its cut and starting positions, from which r²SCAN+rVV10 relaxed it. A reconstruction may have been missed, and no other thickness was tried."], "caution": "The crystal's structure or ground state is in some doubt; see the notes after the results.", "values": {"surface_energy_J_per_m2": 0.15, "cleavage_energy_meV_per_A2": 18.5, "work_function_eV": 5.71, "tensile_surface_stress_averaged_over_directions_N_per_m": 0.1, "outer_atoms_move_out_from_slab_middle_A": {"S": -0.01}}, "structure": {"cell": {"a": 13.142, "b": 3.537, "c": 9.957, "beta": 93.7}, "sites": [["Ag", "4i", 0.1113, 0, 0.4289], ["Ge", "4i", 0.4132, 0, 0.2092], ["Se", "4i", 0.4075, 0, 0.7628], ["S", "4i", 0.142, 0, 0.916], ["S", "4i", 0.3387, 0, 0.4026]], "relaxed_in": "r²SCAN+rVV10", "starting_structure": "a calculated one from the Open Quantum Materials Database", "slab": {"atoms": 20, "thickness_A": 19.9, "surface_cell": {"a": 3.54, "b": 6.8, "gamma": 105.1}}}, "ground_state": {"method": "r²SCAN+rVV10", "program": "dft", "energy_above_hull_meV_per_atom": 86, "magnetic_order": "ferromagnetic", "kind_of_order_is_decided_in_this_method": false}, "notes_on_the_results": {"notes": ["The remaining notes are on the crystal's structure and ground state.", "The crystal's relaxation moved far from the starting structure.", "The magnetic order is undecided, since a rougher run with opposed spins, which are slight within the atomic spheres, ended near or below parallel spins and wasn't followed up. DFT often gives a metal weak moments that the real one lacks, so this one's may not be real."]}, "run_times": {"this_property": ["The learned potential PET-OMat, first guess at the structure, which DFT may not use (10 atoms): 9 s on 4 vCPUs (AMD EPYC).", "The learned potential PET-OMat, screening and relaxations of candidate slabs, 3 runs (at most 96 atoms): from 41 s (1 face) to 4.8 min (15 faces) on 16 vCPUs (AMD EPYC), summing to 6.3 min.", "r²SCAN+rVV10 relaxation in a fixed cell, 3 runs (20 atoms, spin-polarised, cell with vacuum): from 2.1 min to 3.4 min (both of those: 44 k-points, 7 steps) on 16 vCPUs (Intel Xeon), summing to 8.1 min.", "r²SCAN+rVV10 single point, 6 runs (spin-polarised): from 94 s (20 atoms, 96 k-points, cell with vacuum) to 3.3 min (20 atoms, 128 k-points, cell with vacuum) on 16 vCPUs (Intel Xeon), summing to 14 min.", "Together these used 7.6 vCPU-hours.", "These runs were for 3 cuts of its faces together."]}}